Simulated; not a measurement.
{"formula": "Ca2RhIr3P4", "space_group": "P-4m2", "property": "optical response and colour of a metal", "method": {"name": "r²SCAN", "program": "our DFT code", "known_error": "In our tests on 21 metals, its reflectance near 633 nm missed the measured one by 4 percentage points in the median, but by 19 to 28 in copper, TiN and AuAl₂, and in an earlier test by 38 in VN."}, "notes": ["The spectrum is that of independent particles, without local fields or spin–orbit coupling. The free electrons' damping isn't calculated, but taken as 0.1 eV. The transitions between bands are smeared by 0.1 eV, and their lifetimes, which would smooth peaks and dips, are left out.", "A reflectance is a flat surface's at normal incidence, and the colour is that of its mirror reflection in daylight. They and ε are means over polarisations. The film is free-standing and has that mean ε, and the sunlight is AM1.5G. The sphere is far smaller than the wavelength, and a value for a range is a mean over photon energy.", "The lowest plasmon is taken as the first energy at which ε₁ rises through zero with an ε₂ under 2, or under 5 if that zero is sharp. The strongest peak of energy loss can lie far higher. Over 8 eV ε₁ often grazes zero, so the plasmon can be many eV wide, and another zero could have counted. Its energy hasn't been tested against measurement."], "values": {"unscreened_plasma_energy_of_free_electrons_eV": 3.81, "least_unscreened_plasma_energy_over_polarisations_eV": 1.81, "polarisation_of_plasmon_and_onset": "across c", "lowest_plasmon_eV": 20.01, "interband_onset_eV": null, "reflectance_percent": {"450 nm": 39, "550 nm": 50, "633 nm": 55, "650 nm": 56}, "permittivity_at_633_nm": {"ε1": -4.7, "ε2": 15}, "interband_ε2": {"0.5 eV": 52, "0.75 eV": 49, "1 eV": 34, "1.25 eV": 25, "1.5 eV": 22, "2 eV": 14, "3 eV": 9.3, "5 eV": 7.1}, "plasmonic_quality_−ε1/ε2_at_633_nm": 0.31, "colour_CIELAB": {"L*": 76, "a*": 1, "b*": 11, "C*": 12}, "sunlight_absorbed_by_an_opaque_piece_percent": 44, "daylight_through_a_10_nm_film_percent": 36, "width_of_hyperbolic_range_eV": 0.0, "absorption_of_a_small_sphere_in_water_um2_per_um3": {"400 to 700 nm": 21, "700 to 1350 nm": 6.4}, "mean_interband_ε2_from_800_to_2500_nm": 36}, "structure": {"cell": {"a": 4.117, "c": 9.52}, "sites": [["Ca", "2g", 0, 0.5, 0.2596], ["Rh", "1a", 0, 0, 0], ["Ir", "1b", 0.5, 0.5, 0], ["Ir", "2g", 0, 0.5, 0.6171], ["P", "1c", 0.5, 0.5, 0.5], ["P", "1d", 0, 0, 0.5], ["P", "2g", 0, 0.5, 0.8631]], "relaxed_in": "r²SCAN", "starting_structure": "a calculated one from the Alexandria database"}, "ground_state": {"method": "r²SCAN", "program": "our DFT code", "energy_above_hull_meV_per_atom": 77, "magnetic_order": "none"}, "repeats": [{"of": "a metal's optical spectrum", "report": ["Where the record gives no value, any figure that this repeat has for it isn't a value either.", "Optical spectrum by independent particles, in VASP with r²SCAN, on the structure that r²SCAN relaxed in our DFT code, without local fields or spin–orbit coupling. It takes from our DFT code what the highest bands add to ε₁. The free electrons' damping isn't calculated, but taken as 0.1 eV. VASP smears the transitions by 0.25 eV, against 0.1 in our DFT code, so more of the lowest ones' absorption can show at 0.5 eV.", "The free electrons' plasma energy is 3.75 eV (4.4 across c and 1.9 along c). The plasmon is given for light polarised across c, where the crystal conducts best. That polarisation's ε₁ first rises through zero at 2.22 eV, but with an ε₂ of 12 that is too damped to count as a plasmon. The lowest zero that is sharp, or has little loss, is the plasmon at 20.03 eV.", "The transitions between bands give a mean ε₂ of 53 at 0.5 eV, 33 at 1 eV, 15 at 2 eV, 9.2 at 3 eV and 7.1 at 5 eV. Up to 8 eV, it has a peak of 53 at 0.5 eV. For light polarised across c, their ε₂ is already over 1 at 0.3 eV, the lowest energy that is looked at, so no onset is given. A clear window, in which it stays under 1 just above the plasmon, is looked for only where the plasmon lies under 5 eV.", "At 633 nm (1.96 eV) the mean ε is −3.4 + 16i, so that −ε₁/ε₂ is 0.21, and a flat surface reflects 53%, as a mean over polarisations. By axis, ε is −0.99 + 14i across c and −8.2 + 20i along c. By axis it reflects 49% across c and 63% along c, a contrast of 14 points.", "It reflects 39% at 450 nm, 49% at 550 nm and 54% at 650 nm. In daylight that is a lightness L* of 75, with a* = 1 (red is positive and green negative) and b* = 10 (yellow is positive and blue negative), for a chroma of 10.", "An opaque piece absorbs 45% of sunlight (AM1.5G), and a free film 10 nm thick, with its ε averaged over directions, would pass 35% of daylight.", "A sphere of it in water, far smaller than the wavelength, has a cross-section for absorption, in μm² for each μm³, of 21 from 400 to 700 nm and 6.4 from 700 to 1350 nm, as means over photon energy. It has no strong, clear peak between 0.5 and 5 eV, but rises to 47 by 5 eV. The sphere's plasmon needs ε₁ near −3.5 and a small ε₂.", "From 800 to 2500 nm the transitions between bands give a mean ε₂ of 35. Within that range their ε₂ is 53 at 0.5 eV, 45 at 0.75 eV, 33 at 1 eV, 26 at 1.25 eV and 22 at 1.5 eV.", "From 0.3 eV, the lowest energy that is looked at, to 1.28 eV, ε₁ is negative for one polarisation and positive for another, and that is the widest of several such stretches. But to count as hyperbolic it has to be larger in size than ε₂ in both, and no such range is 0.05 eV wide. Within that stretch it comes nearest at 0.33 eV, where ε is −113 + 95i across c and 49 + 68i along c.", "These values are from the mean of the spectra on several k-meshes, whose plasma energies are 3.7, 3.7 and 3.8 eV."]}], "notes_on_the_results": {"notes": ["The free electrons' plasma energy is 3.81 eV (4.5 across c and 1.8 along c). The plasmon is given for light polarised across c, where the crystal conducts best. That polarisation's ε₁ first rises through zero at 2.10 eV, but with an ε₂ of 12 that is too damped to count as a plasmon. The lowest zero that is sharp, or has little loss, is the plasmon at 20.01 eV.", "Up to 8 eV, the mean ε₂ of the transitions between bands has a local peak of 53 at 0.6 eV. For light polarised across c, the ε₂ of the transitions between bands is already over 1 at 0.3 eV, the lowest energy that is looked at, so no onset is given. A clear window, in which it stays under 1 just above the plasmon, is looked for only where the plasmon lies under 5 eV.", "At 633 nm, by axis, ε is −2.5 + 13i across c and −9.3 + 20i along c. Depending on the polarisation, it reflects 51% across c and 64% along c, a contrast of 13 points.", "The absorption of a small sphere of it in water has no strong, clear peak between 0.5 and 5 eV, but rises to 48 μm² per μm³ by 5 eV. The sphere's plasmon needs ε₁ near −3.5 and a small ε₂.", "From 2.40 eV to 3.14 eV, ε₁ is negative for one polarisation and positive for another, and that is the widest of several such stretches. But to count as hyperbolic it has to be larger in size than ε₂ in both, and no such range is 0.05 eV wide. Within that stretch it comes nearest at 2.57 eV, where ε is 2.3 + 8.9i across c and −2.1 + 8.3i along c."]}, "run_times": {"this_property": ["Our DFT code, r²SCAN single point with independent-particle optics (10 atoms, 384 k-points, 192-point k-mesh for the optics, 135 bands, k·p interpolation between the k-points): 84 s on 4 vCPUs (AMD EPYC)."]}}